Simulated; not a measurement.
{"formula": "Co8Zn", "space_group": "I4/mmm", "property": "magnetic moments under pressure", "method": {"name": "r²SCAN, from cells of slightly less and more volume with the shape and atoms relaxed, at 0 K", "program": "dft", "known_error": "In our tests of r²SCAN on three strongly magnetic metals, the net moment's fall with pressure was within 12% of the measured one in two of them, but three times too small in YFe₂, and in 29 crystals whose d ln m/d ln V was 1 or more, another meta-GGA found no magnetic order in half, and typically differed by a factor of two in the rest."}, "notes": ["The remaining notes are on the crystal's structure and ground state.", "r²SCAN puts the magnetic metals Cr, Fe and Co too low in energy beside many of their compounds, so one that has been made can seem unstable, most of all where that element is among its competing phases.", "r²SCAN can give a metal moments that are too large, or that the real one lacks, and can choose the wrong order."], "structure": {"cell": {"a": 7.481, "c": 3.556}, "sites": [["Co", "8h", 0.3284, 0.3284, 0], ["Co", "8i", 0.3381, 0, 0], ["Zn", "2a", 0, 0, 0]], "relaxed_in": "r²SCAN", "starting_structure": "a calculated one from the Alexandria database"}, "values": {"log_moment_slope_with_log_volume": 0.37, "hydrostatic_bulk_modulus_GPa": 199}, "ground_state": {"method": "r²SCAN", "program": "dft", "energy_above_hull_meV_per_atom": 32, "magnetic_order": "ferromagnetic"}, "notes_on_the_results": {"notes": ["With 2% less and more volume (steps of 0.02 in ln V), and the shape and atoms relaxed, in the same magnetic order, the pressure changes by +4.18 and −3.79 GPa, which is a bulk modulus of 199 GPa. Each 1% of volume changes a by 0.35% and c by 0.30%.", "The integral of the spin density's size, which is 1.82 μB per atom, changes by −0.74% when squeezed and by +0.74% when stretched, so d ln m/d ln V is 0.37. The net moment changes by −0.077 and +0.077 μB per formula unit."]}, "run_times": {"this_property": ["r²SCAN relaxation in a fixed cell, 7 runs (9 atoms, 1,029 k-points, spin-polarised): from 12 s (1 step) to 23 s (3 steps) on 16 vCPUs (AMD EPYC), summing to 1.9 min."]}}